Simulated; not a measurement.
{"formula": "Sc2IrSn", "space_group": "P4/mmm", "property": "Bader charges", "method": {"name": "r²SCAN, with Bader's analysis of the density", "program": "our DFT code", "known_error": "In our tests on over 100 crystals, our DFT code's and VASP's mean charges of an element differed by 0.01 e in the median, and by about 0.3 e at most, in perchlorates, where our DFT code's match a calculation with all the electrons."}, "notes": ["A Bader charge is not an oxidation state: in a salt it's usually smaller, and in an alloy it also counts how the atoms share the space.", "Our own script averages the atoms' charges, and gives any maximum of the density on a bond between two like atoms of a non-metal or metalloid to those atoms.", "Electrons between the atoms, as in an electride, count as an atom's unless the density has a maximum there.", "The values leave out spin–orbit coupling."], "values": {"mean_charges_e": {"Sc": 1.5, "Ir": -1.93, "Sn": -1.08}, "mean_basin_volumes_Å3": {"Sc": 11.3, "Ir": 25.9, "Sn": 30.3}}, "structure": {"cell": {"a": 3.137, "c": 7.997}, "sites": [["Sc", "2g", 0, 0, 0.2103], ["Ir", "1c", 0.5, 0.5, 0], ["Sn", "1d", 0.5, 0.5, 0.5]], "relaxed_in": "r²SCAN", "starting_structure": "a calculated one from the Alexandria database"}, "ground_state": {"method": "r²SCAN", "program": "our DFT code", "energy_above_hull_meV_per_atom": 72, "magnetic_order": "none"}, "run_times": {"this_property": ["Our DFT code, r²SCAN single point with Bader charges (4 atoms, 2,700 k-points): 22 s on 4 vCPUs (AMD EPYC)."]}}